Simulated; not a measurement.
{"formula": "SrLaAuS3", "space_group": "Cmcm", "property": "electric field gradients and quadrupole couplings", "method": {"name": "r²SCAN", "program": "dft", "known_error": "These runs use's own PAW data, which differ from the ground state's."}, "notes": ["The gradients are for atoms at rest. Vzz is the tensor's principal value of largest size. A coupling is the size of eQVzz/h, for the isotope's tabulated quadrupole moment Q (Stone, IAEA, INDC(NDS)-0833, 2021). A site's number counts its element's sites in the structure's order.", "Spin–orbit coupling is left out, which can move the gradients at and beside Au. In our tests it moved some heavy elements' by next to nothing, and Bi's in Bi₂Se₃ by over half.", "The remaining notes are on the crystal's structure and ground state.", "The gap in r²SCAN is typically 20 to 30% too narrow, by our tests."], "caution": "Some of these results are doubtful; see the notes after them.", "structure": {"cell": {"a": 4.126, "b": 13.342, "c": 10.78}, "sites": [["Sr", "4c", 0, 0.2474, 0.25], ["La", "4a", 0, 0, 0], ["Au", "4c", 0, 0.5282, 0.25], ["S", "4c", 0, 0.9107, 0.25], ["S", "8f", 0, 0.3559, 0.569]], "relaxed_in": "r²SCAN", "starting_structure": "a calculated one from the Open Quantum Materials Database"}, "values": {"sites": {"Sr": {"Vzz_1e21_V_per_m2": -3.0, "asymmetry": 0.64, "isotope": "87Sr", "quadrupole_coupling_size_MHz": 22.1, "highest_NQR_line_MHz": 3.56}, "La": {"Vzz_1e21_V_per_m2": 2.68, "asymmetry": 0.75, "isotope": "139La", "quadrupole_coupling_size_MHz": 13.4, "highest_NQR_line_MHz": 2.69}, "Au": {"Vzz_1e21_V_per_m2": 11.4, "asymmetry": 0.99, "isotope": "197Au", "quadrupole_coupling_size_MHz": 151, "highest_NQR_line_MHz": 87.3}, "S1": {"Vzz_1e21_V_per_m2": -7.32, "asymmetry": 0.8, "isotope": "33S", "quadrupole_coupling_size_MHz": 12.3, "highest_NQR_line_MHz": 6.77}, "S2": {"Vzz_1e21_V_per_m2": 9.73, "asymmetry": 0.02, "isotope": "33S", "quadrupole_coupling_size_MHz": 16.3, "highest_NQR_line_MHz": 8.16}}}, "ground_state": {"method": "r²SCAN", "program": "dft", "energy_above_hull_meV_per_atom": 77, "magnetic_order": "none"}, "notes_on_the_results": {"notes": ["By Löwdin's projections in the DFT code, Au's d orbitals hold 9.68 electrons, and dxy + dx²−y² − (dxz + dyz)/2 − dz² is −0.02, with z along the axis of Vzz. These counts move charge from anions to cations, so they compare only between sites with like neighbours, and to about 0.03 electron. A positive imbalance makes Vzz more positive, but uneven p orbitals, which aren't counted, often outweigh it.", "The gradient at Au is less sure than the known error says. Those of linear gold(I) were 11 to 38% too small, and those of square-planar gold(III) up to 1.9 mm/s off, most of all where the measured one is near zero.", "Where the asymmetry is near 1, Vzz's sign and axis say little."]}, "run_times": {"this_property": ["r²SCAN single point with electric field gradients (12 atoms, 144 k-points): 17 s on 4 vCPUs (Intel Xeon).", "r²SCAN single point (12 atoms, 144 k-points): 20 s on 4 vCPUs (AMD EPYC).", "Together these used 2.5 vCPU-minutes."]}}